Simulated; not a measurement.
{"formula": "Mn2N", "space_group": "C2/m", "property": "Bader charges", "method": {"name": "r²SCAN, with Bader's analysis of the density", "program": "our DFT code", "known_error": "In our tests on over 100 crystals, our DFT code's and VASP's mean charges of an element differed by 0.01 e in the median, and by about 0.3 e at most, in perchlorates, where our DFT code's match a calculation with all the electrons."}, "notes": ["A Bader charge is not an oxidation state: in a salt it's usually smaller, and in an alloy it also counts how the atoms share the space.", "Our own script averages the atoms' charges, and gives any maximum of the density on a bond between two like atoms of a non-metal or metalloid to those atoms.", "Electrons between the atoms, as in an electride, count as an atom's unless the density has a maximum there.", "The remaining notes are on the crystal's structure and ground state.", "r²SCAN can give a metal moments that are too large, or that the real one lacks, and can choose the wrong order.", "r²SCAN's large moments on Mn made several metals' volumes over 5% too large in our tests."], "structure": {"cell": {"a": 4.834, "b": 3.03, "c": 4.527, "beta": 92.1}, "sites": [["Mn", "4i", 0.3201, 0, 0.743], ["N", "2a", 0, 0, 0]], "relaxed_in": "r²SCAN", "starting_structure": "a calculated one from the Materials Project"}, "values": {"mean_charges_e": {"Mn": 0.79, "N": -1.58}, "mean_basin_volumes_Å3": {"Mn": 11.5, "N": 10.1}}, "ground_state": {"method": "r²SCAN", "program": "our DFT code", "energy_above_hull_meV_per_atom": 4, "magnetic_order": "antiferromagnetic"}, "notes_on_the_results": {"notes": ["The remaining notes are on the crystal's structure and ground state.", "The crystal's relaxation began in space group P-3m1 with 3 atoms in the primitive cell, and didn't keep that symmetry."]}, "run_times": {"this_property": ["Our DFT code, r²SCAN single point with Bader charges (6 atoms, 1,470 k-points, spin-polarised): 17 s on 16 vCPUs (AMD EPYC)."]}}